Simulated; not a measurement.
{"what": "the Si 2p and O 1s XPS lines at a defect", "defect": "a vacancy of O", "place": "2.5 Å into the amorphous SiO₂ from interface 1, the Ga face, (0001), of GaN under SiO₂", "stack": "SiO₂ on the polar faces of GaN", "series": ["XPS lines: the O vacancy in a stack of SiO₂ on the polar faces of GaN, by its depth at interface 1, the Ga face, (0001), of GaN under SiO₂"], "model": "The clean cell has 266 atoms and is 11.5 × 11.5 Å in the plane. It repeats 12 Å of GaN and 13 Å of amorphous SiO₂, with no vacuum. In the plane the GaN has r²SCAN's lattice constant (a = 3.184 Å). The film is one small, fully bonded network of about 2.3 g/cm³, which stands in for the glass. Interface 1 has 12 Ga–O bonds to the film. Interface 2 has seven N–Si and four N–Ga bonds to the film, with four Ga atoms in the film beside it. Both faces' bonding was chosen by counting electrons, to fill every bond and to offset the crystal's polarisation. The cell has one threefold Ga atom and three threefold O atoms. The cell is one of 48 networks that were annealed by switching bonds under a model of springs, with six H atoms on chosen sorts of site. The learned potential PET-MAD relaxed the lowest, and r²SCAN chose among eight for a low energy, a clean gap, a small field in the channel and a usual density. The cell was aged until 47 anneals and pushes with PET-MAD proposed nothing that r²SCAN put 0.01 eV lower. r²SCAN then relaxed its atoms and its period. A real interface has many local structures, and this is only one.", "method": "XPS binding energies by ΔSCF in VASP 6.6.1, with plane waves to 420 eV and PAW potentials, in the screened hybrid HSE06, the meta-GGA r²SCAN and the GGA PBEsol, each self-consistent. A binding energy is the total energy with one core electron taken from one atom, less the ground state's, with the atoms held. The valence electrons relax about the hole. The hole is spherical and has no spin, and the other core electrons are frozen, so there are no multiplets, spin–orbit splittings, satellites or widths. The structures were relaxed beforehand in our DFT code's HSE06. The runs have the one k-point (¼, ¼, ¼). The electron leaves the cell, and the hole's periodic images are removed by this study's own solution of Komsa and Pasquarello's model, with the layers' calculated optical permittivities. That leaves a lone hole at its nearest interface, with the thick layer on each side going on for ever, and with any layer of under 8.5 Å between them as it is. No layer has free carriers. The defect has the lowest form that a search found near its site, from starts that were built by rule or proposed by learned potentials. It's named as it was built, and its bonds show what it became. Only a few of the added and near atoms have a hole. Most near ones were picked for a bond to an added atom or for the largest change of their potential in our DFT code, so they aren't typical. Each charge has the spin that a search for lower electronic states found in our DFT code, and keeps it with the hole. Of the charges that stayed at the defect, those given are up to three that HSE06 has lowest as the Fermi level crosses the gap of GaN, with the one at its top, and the neutral one of a bare O vacancy. None under −4 was tried, and those over +4 only for some impurities and added protons. The defect's own images are removed by that model too, with static permittivities, and its cell is lined up with the clean stack at the far atoms. The PAW files are Ga_d, H, N, O and Si_GW. VASP's warning from BRMIX comes once, as a charged cell's run starts from neutral atoms' densities, and is harmless there. Where mixing didn't settle, a run went on by direct minimisation, and any error from FEXCP is that first try's.", "known_errors": "Against measurements, this study's HSE06 values (r²SCAN's at metals) were off on average by 0.32 eV (28.4%) in 55 shifts of atoms at interfaces or defects (with the right sign in 50 of the 51 of 0.3 eV or more), 0.33 eV (12.1%) in 16 shifts between layers (with the right sign in 16 of the 16 of 0.3 eV or more) and 0.42 eV (42% of a typical shift of 1 eV) in 38 lines counted from another element's or from a metal's Fermi level. Our marks are 25% with nine right signs in ten for each of the first two groups, and 0.5 eV for the third. By those, the first misses. Without GeO₂'s values, whose miss led us to change Ge's PAW file, the first group was 0.29 eV (26.6%) off, and the first misses. 49 more measured values have no calculated one. A measured peak's assignment to a bonding is itself often inferred, and some were measured on another shell, as Ga's and Ge's 3d. Of the shifts in the first two groups, Si's 36 were 0.20 eV (10.8%) off; O's 12 were 0.50 eV (32.1%) off. As a test of the frozen core, HSE06's shifts between gas molecules were set against all-electron ΔSCF in PySCF: Si 2p was, on average over 5 shifts, 0.26 eV (12%) too large; O 1s was, on average over 15 shifts, 0.02 eV (1%) off. In r²SCAN, a cell of twice the area moved six shifts in three clean stacks by up to 0.04 eV (4% of a shift of 1 eV), and a 4 × 4 mesh of k-points by up to 0.01. A shift between two layers includes this model's interface dipole. Its error can only be judged from the band offsets, which have the functional's own error too. In our DFT code's HSE06 its barrier for holes from GaN into amorphous SiO₂, at its (0001) face, is 1.16 eV (53%) under the median of 4 laboratories' measurements, which span 1.4 eV. In our DFT code's HSE06 its barrier for holes from GaN into amorphous SiO₂, at its (000-1) face, is 1.60 eV (60%) under the median of 2 laboratories' measurements, which span 1.1 eV. Over this study's defects the size checks average 0.02, 0.03 and 0.07 eV at charges 0, ±1 and ±2 (about 9, 3 and 6% of the initial-state changes), though far-reaching forms have none. At ±3 and ±4, where few have one, the correction for the defect's images averages 0.4 eV (25%). No higher charge has one, so those are the least sure. ", "notes": ["With the defect in charge +2, the stack's own bond Ga141–H155 has broken.", "A hole and its periodic images can pull an empty level under the filled ones, and the lowest state then has electrons in that level, which sudden photoemission need not put there. Where that happened or was likely, or the run didn't settle, the value is instead that of the state which direct minimisation reaches from the ground state's orbitals, with no empty bands, of which VASP warns. That is so in PBEsol for Si181 in charge +2."], "conventions": "A shift is positive where the binding energy is higher, and counts from a layer's mean line in the clean stack: Si 2p and O 1s from that of the amorphous SiO₂. A mean line is that of the layer's regular inner atoms, with their mean initial state and the mean screening of up to three of them. A shift's initial-state part is that of the core's Kohn–Sham level in the ground state, and its final-state part is the rest, which comes from how the hole is screened. Each binding energy is calculated as a difference from the same line in a gas, and put on an absolute scale by the measured Si 2p at 107.3 eV in SiH₄ (as given in Ozaki, arXiv:1607.05544, 2016) and O 1s at 539.9 eV in H₂O (as given in Huang, J. Chem. Theory Comput., 20, 7990, 2024). A shift uses no measured value. The valence edge of GaN is its bulk's, at the layer's middle in the clean stack, in each functional's own bands, and a crystal's includes spin–orbit coupling. Its distance from this cell's last filled level is our DFT code's, with r²SCAN's for PBEsol. A measurement from the Fermi level is higher by that level's height over the edge. An IAO charge is an atom's charge in our DFT code's intrinsic atomic orbitals, in HSE06, without the hole. Atoms keep their numbers in the clean stack. A depth counts from the plane that divides two layers, which an interface's own atoms can lie on either side of. Interface 1 is the Ga face, (0001), of GaN under SiO₂. Interface 2 is the N face, (000-1), of GaN under SiO₂. Added atoms follow the last. A change is an atom's binding energy with the defect, less its own in the clean stack. Places in Å count from the defect's centre, with z across the layers. In the model of the images the defect is three Gaussian charges of either sign, at that centre and 4 Å above and below it, which add up to its own and are fitted to the far atoms' levels. A size check is what a cell of twice the area, relaxed again, would add to a line's initial-state part, going by the potential at that atom in our DFT code's HSE06. The values don't include it.", "mean_lines_of_the_clean_stack": [{"line": "Si 2p", "layer": "amorphous SiO₂", "inner_atoms": 19, "of_which_a_hole_counts_in_the_mean": 3, "shift_eV": "the zero", "Si 2p binding energy from the valence edge of GaN, eV": {"HSE06": 100.65, "r²SCAN": 101.21, "PBEsol": 101.28}, "standard_deviation_of_their_initial_state_shifts_in_PBEsol_eV": 0.14, "slope_of_the_layer's_initial_state_shifts_along_z_in_PBEsol_eV_per_nm": 0.08, "part of the line that is screening by the other layers, in the continuum model, eV": -0.13}, {"line": "O 1s", "layer": "amorphous SiO₂", "inner_atoms": 36, "of_which_a_hole_counts_in_the_mean": 3, "shift_eV": "the zero", "O 1s binding energy from the valence edge of GaN, eV": {"HSE06": 529.62, "r²SCAN": 530.25, "PBEsol": 530.56}, "standard_deviation_of_their_initial_state_shifts_in_PBEsol_eV": 0.16, "slope_of_the_layer's_initial_state_shifts_along_z_in_PBEsol_eV_per_nm": 0.08, "part of the line that is screening by the other layers, in the continuum model, eV": -0.13}], "the_same_atoms_in_the_clean_stack": [{"atom": "Si181", "place": "3.5 Å into the amorphous SiO₂ from interface 1", "bonds_angstrom": {"O264": 1.615, "O265": 1.622, "O263": 1.622, "O245": 1.624}, "iao_charge": 1.84, "Si 2p shift, eV": {"HSE06": -0.4, "r²SCAN": -0.41, "PBEsol": -0.4}, "parts_of_PBEsol's_shift_eV": {"initial_state": -0.27, "final_state": -0.13}}, {"atom": "Si178", "place": "2.5 Å into the amorphous SiO₂ from interface 1", "bonds_angstrom": {"O154": 1.597, "O223": 1.604, "O219": 1.615, "O263": 1.629}, "iao_charge": 1.82, "Si 2p shift, eV": {"HSE06": -0.59, "r²SCAN": -0.61, "PBEsol": -0.6}, "parts_of_PBEsol's_shift_eV": {"initial_state": -0.39, "final_state": -0.21}}, {"atom": "O245", "place": "3.3 Å into the amorphous SiO₂ from interface 1", "bonds_angstrom": {"Si191": 1.607, "Si181": 1.624}, "bond_angles_degrees": [143], "iao_charge": -0.92, "O 1s shift, eV": {"HSE06": -0.23, "r²SCAN": -0.24, "PBEsol": -0.25}, "parts_of_PBEsol's_shift_eV": {"initial_state": -0.05, "final_state": -0.2}}], "with_the_defect": [{"charge": "+2", "net_spin_moment_mu_B": 0, "Fermi levels at which our DFT code's HSE06 has it lowest of the charges that stayed at the defect, in eV over the valence edge of GaN where that layer comes nearest, in a gap of 3.21 eV": [0.0, 1.67], "place": "2.5 Å into the amorphous SiO₂ from interface 1", "new_bonds_angstrom": {"H155–Si178": 1.48}, "broken_bonds_angstrom": {"Ga136–O153": 2.94, "Ga141–H155": 3.54}, "atoms_with_a_hole": [{"atom": "Si181", "which": "2.1 Å from the defect's centre", "place": "3.9 Å into the amorphous SiO₂ from interface 1", "bonds_angstrom": {"O264": 1.557, "O245": 1.558, "O265": 1.561}, "bond_angles_degrees": [119, 120, 121], "iao_charge": 1.91, "Si 2p shift, eV": {"HSE06": 2.43, "r²SCAN": 2.19, "PBEsol": 2.1}, "parts_of_PBEsol's_shift_eV": {"initial_state": 2.38, "final_state": -0.28}, "change_eV": {"HSE06": 2.82, "r²SCAN": 2.6, "PBEsol": 2.49}, "parts_of_PBEsol's_change_eV": {"initial_state": 2.65, "final_state": -0.16}}, {"atom": "Si178", "which": "2.6 Å from the defect's centre", "place": "2.3 Å into the amorphous SiO₂ from interface 1", "bonds_angstrom": {"H155": 1.48, "O223": 1.619, "O154": 1.622, "O219": 1.633}, "iao_charge": 1.56, "Si 2p shift, eV": {"HSE06": -0.14, "r²SCAN": -0.19, "PBEsol": -0.2}, "parts_of_PBEsol's_shift_eV": {"initial_state": 0.18, "final_state": -0.38}, "change_eV": {"HSE06": 0.45, "r²SCAN": 0.41, "PBEsol": 0.4}, "parts_of_PBEsol's_change_eV": {"initial_state": 0.57, "final_state": -0.17}}, {"atom": "O245", "which": "2.4 Å from the defect's centre", "place": "3.2 Å into the amorphous SiO₂ from interface 1", "bonds_angstrom": {"Si181": 1.558, "Si191": 1.656}, "bond_angles_degrees": [168], "iao_charge": -0.88, "O 1s shift, eV": {"HSE06": 2.22, "r²SCAN": 2.17, "PBEsol": 2.04}, "parts_of_PBEsol's_shift_eV": {"initial_state": 2.35, "final_state": -0.31}, "change_eV": {"HSE06": 2.44, "r²SCAN": 2.4, "PBEsol": 2.29}, "parts_of_PBEsol's_change_eV": {"initial_state": 2.4, "final_state": -0.11}}], "near_atoms_angstrom": {"Si181": [1.47, 0.52, 1.34], "O154": [-1.74, -0.65, -1.37], "O245": [1.32, 1.93, 0.7], "Si178": [-1.85, -1.76, -0.18], "O265": [2.39, -0.57, 0.71], "O219": [-0.46, -2.6, -0.12], "O223": [-2.08, -1.06, 1.26], "O264": [0.64, 0.16, 2.61], "O261": [2.49, 0.49, -1.57], "Si191": [0.93, 3.26, -0.21], "O151": [0.89, 2.86, -1.79], "Si204": [3.44, -0.36, -0.59], "Ga144": [0.63, -1.24, -3.49], "O266": [-0.5, 3.72, 0.35], "Ga137": [-0.2, 1.91, -3.28], "Ga142": [-2.44, -0.51, -3.06], "Si197": [0.34, -4.0, 0.14]}, "PBEsol's initial-state changes of the near atoms' lines, with no hole, eV": {"Si181 2p": 2.65, "O154 1s": 1.12, "O245 1s": 2.4, "Si178 2p": 0.57, "O265 1s": 2.4, "O219 1s": 1.09, "O223 1s": 1.03, "O264 1s": 2.29, "O261 1s": 1.11, "Si191 2p": 1.32, "O151 1s": 0.91, "Si204 2p": 1.14, "Ga144 2p": 0.81, "O266 1s": 1.01, "Ga137 2p": 0.7, "Ga142 2p": 0.91, "Si197 2p": 0.84}}, {"charge": "0", "net_spin_moment_mu_B": 0, "Fermi levels at which our DFT code's HSE06 has it lowest of the charges that stayed at the defect, in eV over the valence edge of GaN where that layer comes nearest, in a gap of 3.21 eV": [1.67, 3.21], "place": "2.5 Å into the amorphous SiO₂ from interface 1", "new_bonds_angstrom": {"Si178–Si181": 2.37}, "broken_bonds_angstrom": {"Ga136–O153": 2.94}, "atoms_with_a_hole": [{"atom": "Si181", "which": "1.4 Å from the defect's centre", "place": "3.5 Å into the amorphous SiO₂ from interface 1", "bonds_angstrom": {"O264": 1.621, "O265": 1.635, "O245": 1.64, "Si178": 2.372}, "iao_charge": 1.39, "Si 2p shift, eV": {"HSE06": -1.19, "r²SCAN": -1.24, "PBEsol": -1.11}, "parts_of_PBEsol's_shift_eV": {"initial_state": -0.57, "final_state": -0.54}, "change_eV": {"HSE06": -0.79, "r²SCAN": -0.83, "PBEsol": -0.72}, "parts_of_PBEsol's_change_eV": {"initial_state": -0.3, "final_state": -0.42}, "size_check_eV": -0.01}, {"atom": "Si178", "which": "1.4 Å from the defect's centre", "place": "2.6 Å into the amorphous SiO₂ from interface 1", "bonds_angstrom": {"O223": 1.628, "O219": 1.631, "O154": 1.64, "Si181": 2.372}, "iao_charge": 1.38, "Si 2p shift, eV": {"HSE06": -1.16, "r²SCAN": -1.22, "PBEsol": -1.12}, "parts_of_PBEsol's_shift_eV": {"initial_state": -0.48, "final_state": -0.64}, "change_eV": {"HSE06": -0.57, "r²SCAN": -0.62, "PBEsol": -0.51}, "parts_of_PBEsol's_change_eV": {"initial_state": -0.09, "final_state": -0.42}, "size_check_eV": -0.02}, {"atom": "O245", "which": "2.2 Å from the defect's centre", "place": "3.1 Å into the amorphous SiO₂ from interface 1", "bonds_angstrom": {"Si191": 1.603, "Si181": 1.64}, "bond_angles_degrees": [157], "iao_charge": -0.91, "O 1s shift, eV": {"HSE06": -0.38, "r²SCAN": -0.38, "PBEsol": -0.39}, "parts_of_PBEsol's_shift_eV": {"initial_state": 0.01, "final_state": -0.4}, "change_eV": {"HSE06": -0.15, "r²SCAN": -0.14, "PBEsol": -0.14}, "parts_of_PBEsol's_change_eV": {"initial_state": 0.07, "final_state": -0.21}, "size_check_eV": -0.02}], "near_atoms_angstrom": {"Si181": [0.9, 0.21, 0.99], "Si178": [-0.92, -1.01, 0.07], "O154": [-1.42, -0.51, -1.41], "O245": [1.09, 1.79, 0.63], "O265": [2.31, -0.57, 0.69], "O219": [-0.35, -2.54, 0.0], "O223": [-2.13, -1.01, 1.16], "O264": [0.58, 0.09, 2.58], "O261": [2.46, 0.5, -1.59], "Si191": [0.86, 3.16, -0.19], "Si204": [3.35, -0.34, -0.53], "O151": [0.85, 2.87, -1.81], "Ga144": [0.58, -1.22, -3.45], "Ga137": [-0.21, 1.93, -3.26], "O266": [-0.55, 3.76, 0.29], "Ga142": [-2.37, -0.53, -3.02], "Si197": [0.37, -3.98, 0.16]}, "PBEsol's initial-state changes of the near atoms' lines, with no hole, eV": {"Si181 2p": -0.3, "Si178 2p": -0.09, "O154 1s": 0.5, "O245 1s": 0.07, "O265 1s": -0.07, "O219 1s": 0.05, "O223 1s": 0.11, "O264 1s": -0.1, "O261 1s": 0.11, "Si191 2p": 0.07, "Si204 2p": -0.11, "O151 1s": 0.07, "Ga144 2p": -0.12, "Ga137 2p": -0.12, "O266 1s": -0.01, "Ga142 2p": 0.26, "Si197 2p": 0.05}}], "agreement_of_the_functionals_on_the_changes": {"margin": 0.1, "all methods": {"on_each_atom's_sign": {"agree": 6, "disagree": 0}, "on_each_pair's_order": {"agree": 15, "disagree": 0}}, "r²SCAN against HSE06": {"on_each_atom's_sign": {"agree": 6, "disagree": 0}, "on_each_pair's_order": {"agree": 15, "disagree": 0}, "mean_difference": -0.0633, "mean_absolute_difference_as_percent_of_the_mean_size": 5.5, "mean_absolute_difference_in_changes_between_atoms_as_percent_of_their_mean_size": 4.3}, "PBEsol against HSE06": {"on_each_atom's_sign": {"agree": 6, "disagree": 0}, "on_each_pair's_order": {"agree": 15, "disagree": 0}, "mean_difference": -0.065, "mean_absolute_difference_as_percent_of_the_mean_size": 9.3, "mean_absolute_difference_in_changes_between_atoms_as_percent_of_their_mean_size": 9.7}}, "median minutes for one hole on 32 CPUs, with each functional starting from the last one's orbitals": {"PBEsol": 6.2, "r²SCAN": 6.1, "HSE06": 48.6}, "run_times": ["single points of the ground state in VASP, in PBEsol, then r²SCAN, then HSE06, 3 runs (265 to 266 atoms): 3,869 to 7,388 s each on 32 vCPUs (AMD EPYC, Intel Xeon).", "single points with a core hole in VASP, in PBEsol, then r²SCAN, then HSE06, 15 runs (265 to 266 atoms): 2,601 to 5,957 s each on 32 vCPUs (AMD EPYC, Intel Xeon).", "single points with a core hole and no empty bands in VASP, from PBEsol's ground state, in PBEsol (265 atoms): 488 s on 32 vCPUs (AMD EPYC)."]}